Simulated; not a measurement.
{"formula": "BaWTeO5F2", "space_group": "P2_1/c", "property": "point defect", "of": {"defect": "W on Te's site"}, "method": {"name": "r²SCAN supercell at one k-point, searched from several starting structures in PBEsol, relaxed in VASP, given its energies by single points in our DFT code, corrected for its size, and set against HSE06's band edges", "program": "VASP 6.6.1 for the supercells' structures, with our DFT code for their energies, our DFT code for the band edges and the permittivity, and pydefect 0.10.1 for the correction", "known_error": "This sort of defect wasn't checked systematically, but donors' levels deeper than 0.1 eV were 0.4 eV from measured ones on average, and anion vacancies' 0.6 eV; formation energies were 0.5 eV off for Schottky and Frenkel pairs, nearly all in halides, and a like calculation of neutral oxygen vacancies was 0.8 eV off. All those tests but the oxygen vacancies' had VASP's energies for the supercells, and not our DFT code's. The cells weren't relaxed again in our DFT code, which would usually change the energies only slightly. A capture's relaxation and emission peak are more sensitive to that."}, "notes": ["Charges from +2 to −4 were calculated, in a supercell of 80 atoms whose images lie 11.0 Å apart. There, at one mean-value k-point, away from Γ, VASP relaxed 28 defect structures with PBEsol, and then, with r²SCAN, the best at each charge that the defect held. A relaxation stops, often at its first step in the second functional, once it is predicted to gain under 4 meV more in the first or 8 meV in the second, and that gain is counted. One that runs out of steps may have up to 50 meV left. The size correction (after Kumagai and Oba) uses a static permittivity of 8 to 27 by axis.", "Where W has a partly filled d or f shell, its levels are less sure, since r²SCAN misplaces such a shell.", "The remaining notes are on the crystal's structure and ground state.", "In a wide-gap oxide of Ti, V, Nb, Ta, Mo or W, the gap in r²SCAN is typically 0 to 15% below the measured edge of absorption, by our tests."], "caution": "Some of these results are doubtful; see the notes after them.", "structure": {"cell": {"a": 5.488, "b": 9.968, "c": 12.33, "beta": 115.14}, "sites": [["Ba", "4e", 0.0793, 0.044, 0.3378], ["W", "4e", 0.3875, 0.2349, 0.641], ["Te", "4e", 0.4287, 0.6114, 0.5714], ["O", "4e", 0.2657, 0.736, 0.7684], ["O", "4e", 0.2885, 0.0984, 0.15], ["O", "4e", 0.2925, 0.1617, 0.7588], ["O", "4e", 0.2897, 0.5147, 0.408], ["O", "4e", 0.4083, 0.2495, 0.9852], ["F", "4e", 0.0002, 0.6715, 0.9718], ["F", "4e", 0.4163, 0.0309, 0.5999]], "relaxed_in": "r²SCAN", "starting_structure": "a measured one from the Crystallography Open Database"}, "values": {"host_band_gap_eV": 4.53, "stable_charges": null, "transition_levels": [{"charges": "+2/+1", "above_valence_band_eV": 3.21, "below_conduction_band_eV": 1.32}, {"charges": "+1/0", "above_valence_band_eV": 3.35, "below_conduction_band_eV": 1.19}, {"charges": "0/-1", "above_valence_band_eV": 3.79, "below_conduction_band_eV": 0.75}, {"charges": "-1/-2", "above_valence_band_eV": null, "below_conduction_band_eV": null}], "formation_energy_with_fermi_level_at_valence_band_top_eV": {"+2": -3.31, "+1": -0.09, "0": 3.25, "-1": 7.04, "-2": null}, "formation_energy_with_fermi_level_in_mid_gap_eV": 1.23, "growth_for_these_energies": {"favours_the_defect": "most", "chemical_potentials_from_elements_at_0_K_eV": {"W": -4.3, "Te": 0.0}, "in_equilibrium_with": ["elemental Te", "solid WO₃ from the Materials Project", "solid Ba₂WO₃F₄ from the Materials Project"]}, "opposite_growth": {"chemical_potentials_from_elements_at_0_K_eV": {"W": -6.18, "Te": -0.97}, "in_equilibrium_with": ["O₂ gas at 1000 K and 1 bar", "solid TeO₂ from the Materials Project", "solid BaF₂ from the Materials Project"], "adds_to_formation_energy_eV": 0.91}, "unpaired_electrons": {"+2": 0, "+1": 1, "0": 0, "-1": 1, "-2": 0}, "capture_of_a_carrier": {"charge_before": 1, "captures": "hole", "zero_phonon_line_eV": 3.21, "relaxation_energy_eV": 0.99, "mean_phonon_energy_meV": 78, "huang_rhys_factor": 12.7, "classical_barrier_to_nonradiative_capture_eV": 1.26, "emission_peak_if_radiative_eV": 2.23, "emission_width_at_300_K_eV": 0.69}}, "ground_state": {"method": "r²SCAN", "program": "our DFT code", "energy_above_hull_meV_per_atom": 0, "magnetic_order": "none"}, "notes_on_the_results": {"notes": ["Aligned by the mean electrostatic potential, HSE06's valence-band top lies 0.53 eV below r²SCAN's, and its conduction-band bottom 0.42 eV above r²SCAN's, whose gap is 3.58 eV with the supercell's settings. These values leave out spin–orbit coupling, which narrows the ground state's gap by 0.05 eV. Unless it is said below, a deep level stays put while those edges move, so its depth changes by that edge's shift.", "The formation energies and levels are from single points in our DFT code with r²SCAN, at the same k-point, on the structures that VASP relaxed: the perfect cell's and the defect's at charges of +2, +1, 0, −1, −2 and −3. The elements' energies are our DFT code's too, as the chemical potentials are. The structures, the spins, the orbitals that decide which states count and the relaxation that follows a capture are VASP's. So are r²SCAN's own gap and band edges above, and the energy by which the perfect crystal traps a carrier, which therefore compares only roughly with the energies here.", "At a charge of +2, it has 5 O at 1.82 to 2.18 Å and 1 F at 1.92 Å, where Te had 4 O at 1.92 to 2.07 Å, and lies 0.4 Å off the site, and one F atom has moved 1.7 Å towards the defect's site. At a charge of +1, with one unpaired electron and 60% of the atoms' spin on one W, it has 5 O at 1.81 to 2.13 Å and 1 F at 1.94 Å, where Te had 4 O at 1.92 to 2.07 Å, and lies 0.4 Å off the site, and one F atom has moved 1.7 Å towards the defect's site. At a charge of 0, it has 4 O at 1.73 to 1.95 Å, where Te had 4 O at 1.92 to 2.07 Å, and lies 0.6 Å off the site, and one Te atom has moved 1.1 Å away from the defect's site. At a charge of −1, with one unpaired electron and 64% of the atoms' spin on one W, it has 4 O at 1.74 to 1.92 Å, where Te had 4 O at 1.92 to 2.07 Å, and lies 0.6 Å off the site, and one Te atom has moved 1.1 Å away from the defect's site. At a charge of −3, with three unpaired electrons and 80% of the atoms' spin on four W, it has 6 O at 2.01 to 2.12 Å and 1 F at 2.18 Å, where Te had 4 O at 1.92 to 2.07 Å, and one F atom has moved 1.1 Å towards the defect's site.", "At a charge of +1 the defect can capture a hole from the valence-band top, which frees 3.21 eV. The atoms then move, by 3.4 amu^½ Å in mass-weighted distance, and give 0.99 eV to phonons, so the emission peaks at 2.23 eV. Of that relaxation, 0.41 eV is the correction for the cell's size, mostly for the ions' polarisation beyond it. The motion and its forces are only those within the cell. By the forces that set off that motion, the phonons' mean energy is 78 meV, and so the Huang–Rhys factor is 13. That makes the band 0.65 eV wide at half its height in the cold, and 0.69 eV at 300 K. The two states' parabolas cross 1.3 eV up, which is the classical barrier to capture without light. Any error in HSE06's gap passes into these energies. Stiff modes rule the phonons' mean energy, so the Huang–Rhys factor is a lower bound. This isn't the light of a transition within W's own d or f shells, which wasn't calculated. The hole is taken from its band's edge, though by this method it first traps itself in this crystal, by 0.85 eV, which would lower the zero-phonon line by as much. In our tests in GaN, this method's emission peaks were 0.15 to 0.9 eV too low.", "At a charge of −3, but for the move of the conduction-band bottom to HSE06's, electrons are bound hardly more deeply than in the perfect crystal, if at all, and may lie on the host. So that charge isn't counted. The closed shell at a charge of −2 came out unstable beside a stable open one, from whose structure it wasn't started. So a lower form or spin of it may have been missed, and its energy and levels aren't settled. Whether a charge more negative than −2 is stable isn't known, since that turns on an energy that this method can't give.", "These numbers aren't settled, and are only for information. The charges that came out stable are +2, +1, 0, −1 and −3. With the Fermi level at the valence-band top, the formation energy came out at 12.66 eV at a charge of −2 and 16.05 eV at −3. Counted from the valence-band top, the runs put the level (−1/−3) at 4.51 eV.", "F₂ and O₂ are taken as no richer than at 1000 K and 1 bar, and all else is at 0 K. With the Fermi level less than 1.65 eV above the valence-band top its energy is below zero, so it would form until it had pushed the Fermi level back.", "By this method, the last electron at a charge of −1 is bound hardly more deeply, if at all, than one that traps itself in the perfect crystal, which gains 0.92 eV with its self-interaction avoided. So it may belong or pass to the host, and that charge may not be stable. The charge +1 is stable by only 0.07 eV, which is within this method's error, so it may not be stable at all. Its structure at a charge of −2 isn't described here, and may differ by bonds that are broken or made. Each charge's spin was chosen at a k-point that splits degenerate levels, and in PBEsol unless another came close there, so a higher one may be the true one. Only the nearest neighbours are listed, so longer bonds may be left out. In such a compound of W, HSE06's gap may be too wide as well as too narrow, and the levels' depths err with it. The edges' error also passes into the formation energies of charged states, and of those with a shallow or localised carrier."]}, "run_times": {"this_property": ["Our DFT code, r²SCAN single point (40 atoms, 16 k-points): 24 s on 4 vCPUs (AMD EPYC).", "Our DFT code, HSE06 single point with band energies (40 atoms, 8 k-points, bands at 1 k-point): 5.1 min on 16 vCPUs (AMD EPYC).", "Our DFT code, r²SCAN single point with band energies (40 atoms, 45 k-points, bands at 4 k-points): 18 s on 16 vCPUs (AMD EPYC).", "Our DFT code, r²SCAN DFPT Γ-point phonons, permittivity and Born charges with their ground state (40 atoms, 16 k-points, further k-points of its own for the field's response): 2.2 min on 16 vCPUs (AMD EPYC).", "pydefect, finite-size charge corrections, 29 runs: 2 to 4 s each on 4 vCPUs, summing to 75 s.", "Our DFT code, r²SCAN single point, 7 runs (80 atoms, 1 k-point): from 48 s (spin-polarised, charged cell) to 2.6 min on 4 vCPUs, summing to 12 min.", "Its runs, timed or not, include those on the perfect crystal, and any on an element, but not those behind its hull of competing phases."]}}